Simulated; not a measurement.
{"formula": "Fe3O2F4", "space_group": "Cmmm", "property": "magnetocrystalline anisotropy and orbital moments", "method": {"name": "r²SCAN with spin–orbit coupling, by second variation with a local stand-in for r²SCAN's exchange–correlation kernel in the spins' response", "program": "dft", "known_error": "On insulators with first-row d³ or high-spin d⁵ ions in our tests, it missed the measured anisotropy by up to 0.35 meV per magnetic atom."}, "notes": ["These values belong to the calculated collinear order, which may well not be the real one, and another order would have others.", "The finest k-mesh has 1,920 points, with 117 empty bands and a smearing of 0.1 eV.", "The remaining notes are on the crystal's structure and ground state.", "In our tests on five chlorides and bromides, the gap in r²SCAN with a U was up to 1.5 eV too narrow. We have tested no fluoride, whose gap may be several eV too narrow.", "r²SCAN+U can choose the wrong magnetic order, or give one to a crystal that really has none."], "caution": "Some of these results are doubtful; see the notes after them.", "structure": {"cell": {"a": 6.524, "b": 20.107, "c": 3.083}, "sites": [["Fe", "2a", 0, 0, 0], ["Fe", "2c", 0.5, 0, 0.5], ["Fe", "4i", 0, 0.325, 0], ["Fe", "4j", 0, 0.1725, 0.5], ["O", "4g", 0.2965, 0, 0], ["O", "4j", 0, 0.2684, 0.5], ["F", "4j", 0, 0.0672, 0.5], ["F", "4j", 0, 0.3964, 0.5], ["F", "8p", 0.2065, 0.1594, 0]], "relaxed_in": "r²SCAN+U (U = 2.5 eV on Fe)", "starting_structure": "a calculated one from the Materials Project"}, "values": {"anisotropy_constant_MJ_per_m3": null}, "ground_state": {"method": "r²SCAN+U", "program": "dft", "energy_above_hull_meV_per_atom": 58, "magnetic_order": "ferrimagnetic"}, "notes_on_the_results": {"notes": ["None of the figures below is given as a value, since r²SCAN loses the gap that the crystal has in its ground state.", "Spin–orbit coupling is added to the collinear state by second variation. In r²SCAN the spin moments within atomic spheres are Fe1 3.79, Fe2 −3.90, Fe3 3.76, Fe4 −3.46, O1 −0.08, O2 0.18, F1 0.07, F2 0.04 μB. This calculation leaves out the U, so its moments and gap differ from the ground state's. The net spin moment gives μ₀M = 0.06 T.", "The easiest direction comes out as c. Spins along b cost 0.088 meV per magnetic atom more, and along a, the hardest, 0.227. The barrier between the first two is K = 0.42 MJ/m³, to within about 0.12 from the k-points and their smearing.", "Orbital moments within atomic spheres, in second variation, with the spins along c and then along b, and positive where parallel to the atom's spin: Fe1 0.021 and 0.019; Fe2 0.013 and 0.016; Fe3 0.034 and 0.016; Fe4 0.034 and 0.049; O2 −0.001 and 0.002 μB.", "In the calculated order, spins are parallel out to 3.08 Å, and opposed in all of the Fe3–Fe4 pairs at 3.43 Å and in all of the Fe1–Fe2 pairs at 3.61 Å. An element's sites are numbered as they come in the structure. The real crystal's pattern can be another.", "The remaining notes are on the crystal's structure and ground state.", "Another structure of this formula, one from the Materials Project in space group C2, lies 22 meV per atom below the crystal."]}, "run_times": {"this_property": ["r²SCAN single point with force-theorem magnetic anisotropy (18 atoms, 72 k-points, spin-polarised): 3.4 min on 4 vCPUs (Intel Xeon).", "r²SCAN single point with force-theorem magnetic anisotropy, 2 runs (18 atoms, 240 k-points, spin-polarised): 8.1 min and 11 min (1,920-point k-mesh for the non-self-consistent bands) on 16 vCPUs (Intel Xeon).", "pymatgen, Ewald sums of magnetic dipoles: 1 s on 4 vCPUs (Intel Xeon).", "Together these used 5.3 vCPU-hours."]}}